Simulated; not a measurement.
{"formula": "LiPTeO5", "space_group": "P-1", "property": "spin–orbit splittings at the band edges", "method": {"name": "r²SCAN with spin–orbit coupling", "program": "dft", "known_error": "In our tests on 11 semiconductors with no atom heavier than tellurium, r²SCAN's split-off energies were typically 5% under the measured ones (in Carrier and Wei, arXiv:cond-mat/0403409), while its gaps are usually too narrow, and its spin splittings have had only one test against measurement (Sakano et al., arXiv:1205.3005)."}, "notes": ["The bands, and so the gap, were made self-consistent with spin–orbit coupling, with no atom moved.", "The crystal has an inversion, which with time reversal keeps every level twofold, so no band's spins are split.", "Coordinates of k are in the reciprocal axes of the conventional cell.", "The remaining notes are on the crystal's structure and ground state.", "The gap in r²SCAN is typically 20 to 30% too narrow, by our tests."], "caution": "The crystal's structure or ground state is in some doubt; see the notes after the results.", "structure": {"cell": {"a": 5.225, "b": 6.551, "c": 7.081, "alpha": 101.68, "beta": 108.05, "gamma": 111.32}, "sites": [["Li", "2i", 0.1404, 0.3969, 0.1142], ["P", "2i", 0.2035, 0.3683, 0.6993], ["Te", "2i", 0.4243, 0.9432, 0.7565], ["O", "2i", 0.0094, 0.6322, 0.198], ["O", "2i", 0.0376, 0.2393, 0.4551], ["O", "2i", 0.2266, 0.8944, 0.9436], ["O", "2i", 0.4048, 0.2578, 0.7955], ["O", "2i", 0.4458, 0.6184, 0.7436]], "relaxed_in": "r²SCAN", "starting_structure": "a guess, made by putting other elements into another crystal's structure, and relaxing or resizing it with learned potentials"}, "values": {"r²SCAN_gap_without_the_coupling_eV": 4.33, "r²SCAN_gap_with_the_coupling_eV": 4.27, "valence_top_at": "zone-boundary point k = (0.5, −0.5, 0)", "conduction_bottom_at": "near k = (0.46, −0.33, 0.08)", "valence_spin_splitting_meV": 0, "valence_spin_splitting_coefficient_α_eV_Å": 0, "conduction_spin_splitting_meV": 0, "conduction_spin_splitting_coefficient_α_eV_Å": 0}, "ground_state": {"method": "r²SCAN", "program": "dft", "energy_above_hull_meV_per_atom": 0, "magnetic_order": "none"}, "notes_on_the_results": {"notes": ["Without the coupling, neither edge is a threefold level that lies clear of the other bands, so no split-off energy is given.", "The remaining notes are on the crystal's structure and ground state.", "Learned potentials relaxed some other structures of this formula and put them higher, and DFT didn't calculate them, so one may still be lower."]}, "run_times": {"this_property": ["r²SCAN+SOC single point with band energies (16 atoms, 60 k-points, with a search for the band edges over many further k-points): 9 s on 16 vCPUs (AMD EPYC)."]}}